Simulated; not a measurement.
{"formula": "CrMn2Fe5", "space_group": "I4/mmm", "property": "magnetic ground state among collinear orders", "method": {"name": "r²SCAN", "program": "dft", "known_error": "On metals of V to Ni other than oxides and halides in our tests, it told rightly whether a magnet has a net moment or is an antiferromagnet in 82 of 96, made strong magnets' net moments 14% too large on average, and gave moments to 13 of 22 that have no magnetic order. Its competing phases and elements may have used any of our builds. Put on one zero, their energies agreed within 0.13 meV per atom in nine of ten, but about one magnetic run in fifty ended in another state."}, "notes": ["The moments are spins alone, and a site's is that within a sphere whose radius is about 0.4 of its atom's shortest bond.", "A label such as Fe1 counts that element's sites, in the structure's order.", "Moments that are too large can reverse the polarisation's sign, as they do in iron.", "r²SCAN puts the magnetic metals Cr, Fe and Co too low in energy beside many of their compounds, so one that has been made can seem unstable, most of all where that element is among its competing phases.", "In our tests r²SCAN made most magnetic metals' net moments too large, a few by over half. A weak moment can be several times too large, and even a large one may not be real."], "caution": "Some of these results are doubtful; see the notes after them.", "values": {"magnetic_order": "ferrimagnetic", "kind_of_order_is_decided_in_this_method": true, "net_moment_μB_per_formula_unit": 16.12, "magnetisation_T": 1.91, "site_moments_μB": {"Cr": -2.8, "Mn": 3.08, "Fe1": 2.72, "Fe2": 2.74}, "spin_polarisation_at_fermi_level_percent": -49, "list_of_orders": [{"order": "the ground state's order (spins opposed in all of the Cr–Fe2 pairs at 2.52 Å, none of the Fe2–Mn pairs at 2.52 Å and all of the Cr–Fe1 pairs at 2.84 Å)", "energy_meV_per_magnetic_atom": 0}, {"order": "spins opposed in all of the Cr–Fe2 pairs at 2.52 Å, half of the Fe2–Mn pairs at 2.52 Å and all of the Cr–Fe1 pairs at 2.84 Å", "energy_meV_per_magnetic_atom": 37}, {"order": "spins opposed in 3/4 of the Cr–Fe2 pairs at 2.52 Å, 1/4 of the Fe2–Mn pairs at 2.52 Å and all of the Cr–Fe1 pairs at 2.84 Å", "energy_meV_per_magnetic_atom": 71}, {"order": "Cr and Mn opposed to Fe (spins opposed in all of the Cr–Fe2 pairs at 2.52 Å, all of the Fe2–Mn pairs at 2.52 Å and all of the Cr–Fe1 pairs at 2.84 Å)", "energy_meV_per_magnetic_atom": 145}, {"order": "Fe opposed to Mn (spins opposed in all of the Cr–Fe2 pairs at 2.52 Å, all of the Fe2–Mn pairs at 2.52 Å and all of the Cr–Fe1 pairs at 2.84 Å) (0.3 μB on Cr)", "energy_meV_per_magnetic_atom": 151}]}, "structure": {"cell": {"a": 5.891, "c": 5.68}, "sites": [["Cr", "2a", 0, 0, 0], ["Mn", "4c", 0, 0.5, 0], ["Fe", "2b", 0, 0, 0.5], ["Fe", "8f", 0.25, 0.25, 0.25]], "relaxed_in": "r²SCAN", "starting_structure": "a calculated one from the Alexandria database"}, "ground_state": {"method": "r²SCAN", "program": "dft", "energy_above_hull_meV_per_atom": 163}, "notes_on_the_results": {"notes": ["By their coarse meshes of k-points, the list's energies can be several meV off.", "The polarisation is averaged over about 0.1 eV, and is negative since it favours the minority spin.", "Spins are opposed in all of the Cr–Fe2 pairs at 2.52 Å and in none of the Fe1–Fe2 pairs at 2.52 Å.", "This is the lowest state found from 47 collinear starts. The list's distances and energies, per Cr or Mn or Fe atom, are from rougher runs with fewer k-points, on the structure relaxed from parallel spins. Some spins of a parallel start turned over by themselves, so there is no relaxed parallel state to compare with. The list leaves out further states, from +76 up."]}}